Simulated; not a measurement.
{"formula": "Sr5CaAl2O8F2", "space_group": "Fmm2", "property": "point defect", "of": {"defect": "Ho on Ca's site"}, "method": {"name": "HSE06 supercell at one k-point, with the atoms held where r²SCAN left them after a search in PBEsol, and corrected for its size, with the 4f electrons of Ho held in the core, as many as Ho³⁺ has", "program": "VASP 6.6.1, with our DFT code for the band gap and the permittivities, and pydefect 0.10.1 for the correction", "known_error": "This sort of defect wasn't checked systematically, but donors' levels deeper than 0.1 eV were 0.3 eV from measured ones on average, and anion vacancies' 0.5 eV; any level at which the 4f shell of Ho gains or loses an electron is missing, and so is any charge that needs one."}, "notes": ["Charges from +1 to −1 were calculated, in a supercell of 72 atoms whose images lie 9.5 Å apart. There, at one mean-value k-point, away from Γ, VASP relaxed twelve defect structures with PBEsol, and then, with r²SCAN, the best at each charge that the defect held. A relaxation stops, often at its first step in the second functional, once it is predicted to gain under 4 meV more in the first or 8 meV in the second, and that gain is counted. One that runs out of steps may have up to 50 meV left. The size correction (after Kumagai and Oba) uses a static permittivity of 16.1 to 17.1 by axis.", "The 4f electrons of Ho are held in the core, so any band edge, level or trapping that they would bring is left out.", "This Ho has its usual valence at a charge of +1, so at −1 the last electrons may be trapped on the host's atoms beside it. Only the nearest neighbours are listed, so longer bonds may be left out.", "The remaining notes are on the crystal's structure and ground state.", "The gap in r²SCAN is typically 20 to 30% too narrow, by our tests."], "caution": "Some of these results are doubtful; see the notes after them.", "values": {"host_band_gap_eV": 5.99, "stable_charges": null, "transition_levels": [{"charges": "+1/-1", "above_valence_band_eV": null, "below_conduction_band_eV": null}]}, "structure": {"cell": {"a": 9.514, "b": 11.077, "c": 9.41}, "sites": [["Sr", "4a", 0, 0, 0], ["Sr", "8b", 0.25, 0.25, 0.0903], ["Sr", "8d", 0.1678, 0, 0.3359], ["Ca", "4a", 0, 0, 0.6623], ["Al", "8c", 0, 0.2497, 0.3366], ["O", "8c", 0, 0.1471, 0.4831], ["O", "8c", 0, 0.1466, 0.1934], ["O", "16e", 0.1418, 0.1473, 0.8327], ["F", "8d", 0.2441, 0, 0.5872]], "relaxed_in": "r²SCAN", "starting_structure": "a calculated one from the Materials Project"}, "ground_state": {"method": "r²SCAN", "program": "our DFT code", "energy_above_hull_meV_per_atom": 9, "magnetic_order": "none"}, "notes_on_the_results": {"notes": ["VASP then ran HSE06 on three of the defect's structures and on the perfect cell, with the atoms held. Those are the states that were stable in r²SCAN or might become so, and the hybrid hasn't tested any other charge. The valence-band top is the perfect cell's highest level, moved by r²SCAN's step from its k-point to the true top, and the gap of 6.0 eV is HSE06's by our DFT code.", "As the Fermi level rises through the gap, the defect's charge seems to go from +1 to −1. (+1/−1) isn't settled: at a charge of 0, the study in r²SCAN, with self-interaction taken out, traps its electron, and the hybrid binds it less than that study does, and by under 0.6 eV if at all, on a structure from that study. Whatever that state's energy, the charges +1 and −1 cross 5.65 eV above the valence-band top and 0.35 eV below the conduction-band bottom, so the donor level is at least that deep. The charge of −1 may not be stable at all, since the state at a charge of 0 may lie lower.", "Counting from the valence-band top, the study from r²SCAN's energies, in the same gap, has (+1/0) at 5.04 eV. That study's energy at a charge of 0 isn't plain r²SCAN's, whose self-interaction tends to spread a carrier. The trapped electron's energy is taken from its orbital, as calculated in the same structure without that carrier.", "At a charge of +1, it has 6 O at 2.29 to 2.47 Å and 2 F at 2.40 Å, where Ca had 6 O at 2.35 to 2.66 Å and 2 F at 2.43 Å. At a charge of −1, it has 6 O at 2.07 to 2.57 Å and 2 F at 2.40 to 2.61 Å, where Ca had 6 O at 2.35 to 2.66 Å and 2 F at 2.43 Å, and one O atom has moved 1.0 Å towards the defect's site.", "With self-interaction taken out, the study in r²SCAN traps an electron 0.95 eV from the conduction-band bottom, at a charge of 0. Methods can differ by half an eV or more on such a carrier, even on one structure.", "These further numbers aren't settled. A state at a charge of 0 isn't counted, since a carrier is bound less than in r²SCAN with its self-interaction taken out. If it is counted, then by HSE06's own states, at +1, 0 and −1, the metastable (+1/0) lies 0.15 eV below the conduction-band bottom.", "No starting structure put a second electron into the first one's distortion, so a state with two may lie lower than any here, which would deepen its level or add one.", "HSE06 often makes so wide a gap too narrow, by a few tenths of an eV or, in the widest, by over 2 eV, so levels may lie further from one edge or both than is given, and one just inside the true gap may be missed."]}, "run_times": {"this_property": ["Our DFT code, r²SCAN single point (18 atoms, 36 k-points): 14 s on 4 vCPUs (Intel Xeon).", "Our DFT code, HSE06 single point with band energies (18 atoms, 3×3×3 k-mesh, bands at 2 k-points): 69 s on 16 vCPUs (Intel Xeon).", "Our DFT code, r²SCAN single point with band energies (18 atoms, 75 k-points, bands at 4 k-points): 16 s on 4 vCPUs (Intel Xeon).", "Our DFT code, r²SCAN DFPT Γ-point phonons, permittivity and Born charges with their ground state (18 atoms, 36 k-points, further k-points of its own for the field's response): 35 s on 16 vCPUs (AMD EPYC).", "pydefect, finite-size charge corrections, 21 runs: 2 to 5 s each on 4 vCPUs (AMD EPYC), summing to 56 s.", "Its runs, timed or not, include those on the perfect crystal, and the semilocal search for the defect's structures."]}}